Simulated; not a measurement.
{"formula": "Gd3NbO7", "space_group": "C222_1", "property": "surface energy and band edges", "of": {"face": "(0 0 1)", "terminations": ["O, with O at 0.16 Å and GdNb at 0.33 Å beneath it as cut", "Gd2O3, with O at 1.55 Å beneath it as cut"]}, "method": {"name": "r²SCAN on a slab", "program": "dft"}, "notes": ["The cut breaks 14.9 Gd–O (2.31 to 2.45 Å) and 2.5 Nb–O (2.00 Å) bonds per nm², for the two new faces together.", "The slab's two sides differ, so its energy and stress are their means, and any pair of numbers is in the order of the terminations.", "The slab is bare and stoichiometric. A learned potential (PET-OMat, with Tb for Gd) chose its cut and starting positions, from which r²SCAN relaxed it, with its middle held.", "The remaining notes are on the crystal's structure and ground state.", "In a wide-gap oxide of Ti, V, Nb, Ta, Mo or W, the gap in r²SCAN is typically 0 to 15% below the measured edge of absorption, by our tests.", "r²SCAN can choose the wrong magnetic order, or give one to a crystal that really has none."], "caution": "Some of these results are doubtful; see the notes after them.", "values": {"mean_surface_energy_J_per_m2": null, "ionisation_energy_eV": null, "electron_affinity_eV": null}, "structure": {"cell": {"a": 7.6, "b": 10.618, "c": 7.522}, "sites": [["Gd", "4a", 0.0347, 0, 0], ["Gd", "8c", 0.2325, 0.2685, 0.7593], ["Nb", "4a", 0.5023, 0, 0], ["O", "4b", 0, 0.1288, 0.25], ["O", "4b", 0, 0.5654, 0.25], ["O", "4b", 0, 0.8612, 0.25], ["O", "8c", 0.1763, 0.373, 0.0439], ["O", "8c", 0.2041, 0.3778, 0.4772]], "relaxed_in": "r²SCAN", "starting_structure": "a calculated one from the Materials Project", "slab": {"atoms": 66, "thickness_A": 22.6, "surface_cell": {"a": 6.53, "b": 6.53, "gamma": 108.8}}}, "ground_state": {"method": "r²SCAN", "program": "dft", "energy_above_hull_meV_per_atom": 0, "magnetic_order": "antiferromagnetic", "kind_of_order_is_decided_in_this_method": false}, "notes_on_the_results": {"notes": ["More than 3.5 Å below the face, neighbouring atoms move 0.6 Å against each other as the slab relaxes, so it may no longer be a piece of this crystal. So its figures are unreliable, and none is given as a value.", "The remaining notes are on the crystal's structure and ground state.", "The magnetic order is undecided, since the lowest states are too close to rank with confidence.", "The gap depends on the order: in r²SCAN and on the same k-points, another state, with a net moment of 7.0 μB per formula unit, has a gap that is 0.16 eV narrower."], "on_the_method": {"known_error": "None applies, since it gives no value."}}, "run_times": {"this_property": ["The learned potential PET-OMat, first guess at the structure, which DFT may not use (22 atoms): 13 s on 4 vCPUs (AMD EPYC).", "The learned potential PET-OMat, screening and relaxations of candidate slabs, 4 runs: from 2.8 min (at most 200 atoms, 1 face) to 11 min (at most 96 atoms, 13 faces) on 16 vCPUs (AMD EPYC), summing to 22 min.", "r²SCAN relaxation in a fixed cell, 6 runs (spin-polarised, cell with vacuum): from 61 s (44 atoms, 9 k-points, 6 steps) to 9.8 min (132 atoms, 6 k-points, 8 steps) on 16 vCPUs (AMD EPYC), summing to 24 min.", "r²SCAN single point, 13 runs (spin-polarised): from 18 s (22 atoms, 4×4×4 k-mesh) to 4.4 min (132 atoms, 6 k-points, cell with vacuum) on 16 vCPUs, summing to 18 min.", "r²SCAN single point with band energies, 3 runs (spin-polarised, cell with vacuum): from 3.3 min (66 atoms, 12 k-points, bands at 20 k-points) to 10 min (132 atoms, 6 k-points, bands at 14 k-points) on 16 vCPUs (AMD EPYC), summing to 17 min.", "r²SCAN single point with band energies, 2 runs (22 atoms, bands at 1 k-point, spin-polarised): 43 s (3×3×3 k-mesh) and 45 s (36 k-points) on 4 vCPUs (AMD EPYC).", "HSE06 single point with band energies (22 atoms, 3×3×3 k-mesh, bands at 3 k-points, spin-polarised): 1.8 min on 16 vCPUs (AMD EPYC).", "HSE06 single point (88 atoms, 2 k-points, spin-polarised, cell with vacuum): 57 min on 32 vCPUs (AMD EPYC).", "HSE06 single point (44 atoms, 4 k-points, spin-polarised, cell with vacuum): 42 min on 16 vCPUs (AMD EPYC).", "Together these used 64 vCPU-hours.", "These runs were for 3 cuts of its faces together."]}}